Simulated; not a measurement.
{"formula": "PrNi", "space_group": "Cmcm", "property": "relaxed structure and ground state", "method": {"name": "r²SCAN-L", "program": "VASP 6.6.1", "in_general": "The crystal is relaxed with density functional theory in VASP, a plane-wave PAW code, using r²SCAN-L, a meta-GGA functional that takes the density's Laplacian in place of the orbitals' kinetic energy, with spin. DFT starts from a learned potential's guess (PET-MAD or PET-OMat) where that lies near the starting structure, and from the starting structure too where the guess goes far. A few collinear magnetic orders are tried wherever a moment survives, and the relaxation keeps the starting symmetry unless such an order lowers it. All this is at 0 K, for perfectly ordered crystals, without zero-point energy, spin–orbit coupling, a Hubbard U or long-range dispersion forces. VASP gives the energies, forces and stresses, and our own optimiser moves the atoms and the cell, with the stress corrected for the finite cutoff. With moments it converges badly in VASP at these settings. In our tests on 16 small magnets a tenth of its runs failed, and only four crystals had a result after four or more hours on 16 CPUs. Four elements that it doesn't take here converged in it to energies that seem too low by over 0.1 eV per atom, and a compound could do the same.", "caveats": ["Holding 4f in the core can leave false steps in formation energy against La and Lu, which keep it in the valence. We haven't measured them in r²SCAN-L. A frozen 4f shell overstates the lanthanides' contraction. In our r²SCAN tests against measured cells, insulators' volumes were typically 2% too large with Pr or Nd and 1 to 2% too small with Dy to Tm, against 0.5% too large with Y, La or Lu.", "In our tests this functional took one or more elements, which it isn't run on, to energies that seem too low by over 0.1 eV per atom. A compound could do the same.", "Our PAW files hold the 4f electrons of Pr in the core, as those of a trivalent ion, so its 4f moments and levels are left out unless a method treats that shell by name."]}, "notes": ["Pr is calculated as trivalent, with its 4f electrons held in the core, so their moment and levels are left out.", "Holding 4f in the core can leave false steps in formation energy against La and Lu, which keep it in the valence. We haven't measured them in r²SCAN-L. A frozen 4f shell overstates the lanthanides' contraction. In our r²SCAN tests against measured cells, insulators' volumes were typically 2% too large with Pr or Nd and 1 to 2% too small with Dy to Tm, against 0.5% too large with Y, La or Lu."], "caution": "Some of these results are doubtful; see the notes after them.", "structure": {"cell": {"a": 3.904, "b": 10.79, "c": 4.322}, "sites": [["Pr", "4c", 0, 0.1366, 0.25], ["Ni", "4c", 0, 0.4301, 0.25]], "relaxed_in": "r²SCAN-L", "starting_structure": "a measured one from the Crystallography Open Database", "before_relaxation": {"space_group": "Cmcm", "cell": {"a": 3.831, "b": 10.543, "c": 4.369}, "sites": [["Pr", "4c", 0, 0.1382, 0.25], ["Ni", "4c", 0, 0.4276, 0.25]]}}, "values": {"volume_Å3_per_atom": 22.76, "density_g_per_cm3": 7.28, "formation_energy_eV_per_atom": -0.282, "band_gap_eV": 0.0, "magnetic_order_without_4f_moments": "none"}, "measured": ["Measured at an unlisted temperature: a = 3.831 Å, b = 10.543 Å and c = 4.369 Å (Physical Review B 68, 134452, 2003; COD 1534001). The relaxed volume is 3.2% larger. In the measured cell, the relaxed fractional coordinates put every atom within 0.03 Å of its measured place."], "notes_on_the_results": {"notes": ["Relaxed PrNi: space group Cmcm, 4 atoms in the primitive cell, 22.76 Å³ per atom, 7.28 g/cm³", "Neighbours: Pr has 7 Ni (2 at 2.96, 4 at 3.00 and 1 at 3.17 Å) and 8 Pr (2 at 3.66, 4 at 3.80 and 2 at 3.90 Å). Ni has 2 Ni at 2.64 Å (110° apart) and 7 Pr (2 at 2.96, 4 at 3.00 and 1 at 3.17 Å).", "Formation energy: −0.282 eV per atom, from double hcp Pr (space group P6_3/mmc) and ferromagnetic fcc Ni (space group Fm-3m).", "Magnetism: no moments. No lower state came from starting with parallel or opposed spins. But a rougher run with a net moment of 1 μB held in the primitive cell lay 35 meV per atom lower, so a state with moments probably lies lower. The largest moment on an atom in the run that had moments, 0.12 μB, counts as the crystal's, although the results here are for the state without any. Pr's 4f moment is left out, since its 4f electrons are held in the core.", "Band gap (r²SCAN-L): none, so it is a metal. The density of states at the Fermi level, averaged over about 0.1 eV, is 0.83 per eV per atom."], "on_the_method": {"caveats": ["Magnetism: no moments. No lower state came from starting with parallel or opposed spins. But a rougher run with a net moment of 1 μB held in the primitive cell lay 35 meV per atom lower, so a state with moments probably lies lower."]}}, "run_times": {"this_calculation": ["VASP, r²SCAN-L single point, 7 runs (4 atoms, light settings): from 2.3 min (270 k-points) to 18 min (270 k-points, spin-polarised) on 4 vCPUs, summing to 65 min.", "VASP, r²SCAN-L single point, 4 runs (8 atoms, 144 k-points, spin-polarised, light settings): 7.0 to 25 min each on 16 vCPUs, summing to 63 min.", "The learned potential PET-OMat, finite-difference Hessian to precondition DFT's relaxation, 2 runs (4 atoms): 10 s each on 4 vCPUs (AMD EPYC).", "VASP, r²SCAN-L relaxation, 2 runs (4 atoms): 11 min (216 k-points, 3 steps) and 48 min (1,200 k-points, 7 steps) on 16 vCPUs (AMD EPYC).", "VASP, r²SCAN-L single point with band energies (4 atoms, 480 k-points, bands at 238 k-points): 5.2 min on 16 vCPUs (Intel Xeon).", "Together these used 38 vCPU-hours."]}}